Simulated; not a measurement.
{"formula": "ZrMo2O8", "space_group": "C2/m", "property": "point defect", "of": {"defect": "interstitial Zr"}, "method": {"name": "HSE06 supercell at one k-point, with the atoms relaxed from where r²SCAN+rVV10 left them after a search in PBEsol, and corrected for its size, with r²SCAN+rVV10's changes of energy in a larger supercell of 132 atoms", "program": "VASP 6.6.1, with our DFT code for the band gap and the permittivities, and pydefect 0.10.1 for the correction", "known_error": "This sort of defect wasn't checked systematically, but donors' levels deeper than 0.1 eV were 0.3 eV from measured ones on average, and anion vacancies' 0.5 eV; those tests had no larger supercell and no relaxation in the hybrid."}, "notes": ["Charges from +4 to 0 were calculated, in a supercell of 66 atoms whose images lie 9.7 Å apart. There, at one mean-value k-point, away from Γ, VASP relaxed 42 defect structures with PBEsol, and then, with r²SCAN+rVV10, the best at each charge that the defect held. A relaxation stops, often at its first step in the second functional, once it is predicted to gain under 4 meV more in the first or 8 meV in the second, and that gain is counted. One that runs out of steps may have up to 50 meV left. The size correction (after Kumagai and Oba) uses a static permittivity of 10 to 24 by axis.", "Only its likeliest places were calculated, so a lower one may have been missed.", "The remaining notes are on the crystal's structure and ground state.", "In a wide-gap oxide of Ti, V, Nb, Ta, Mo or W, the gap in r²SCAN+rVV10 is typically 0 to 15% below the measured edge of absorption, by our tests."], "caution": "Some of these results are doubtful; see the notes after them.", "values": {"stable_charges": null, "transition_levels": null}, "structure": {"cell": {"a": 9.713, "b": 6.024, "c": 5.383, "beta": 94.35}, "sites": [["Zr", "2a", 0, 0, 0], ["Mo", "4i", 0.3452, 0, 0.3172], ["O", "4i", 0.1612, 0, 0.284], ["O", "4i", 0.3882, 0, 0.6325], ["O", "8j", 0.107, 0.2446, 0.8243]], "relaxed_in": "r²SCAN+rVV10", "starting_structure": "a calculated one from the Materials Project"}, "ground_state": {"method": "r²SCAN+rVV10", "program": "our DFT code", "energy_above_hull_meV_per_atom": 26, "magnetic_order": "none"}, "notes_on_the_results": {"notes": ["VASP then relaxed the perfect cell and six of the defect's structures in HSE06, on the same lattice but without dispersion forces. The perfect cell's atoms moved by up to 0.05 Å, which gained 0.38 eV, and the defect's structures were given the same moves beforehand. The valence-band top is the perfect cell's highest level, moved by r²SCAN's step from its k-point to the true top. The gap of 4.43 eV is HSE06's by our DFT code on r²SCAN's structure, plus the 0.14 eV by which relaxing widened it at the cell's k-point.", "With r²SCAN+rVV10, VASP also relaxed the states that are stable or nearly so in a larger supercell, of 132 atoms whose images lie 12.3 Å apart, and corrected them likewise. That changed their energies by +0.20 eV at +4, +0.15 eV at +3, +0.15 eV at +2, +0.01 eV at +1 and −0.10 eV at 0. HSE06 wasn't run in that cell, and its energies at those charges are given the same changes.", "Its levels in HSE06 aren't settled, since not every run finished soundly.", "Counting from the valence-band top, the study from r²SCAN+rVV10's energies, in HSE06's gap of 4.29 eV on r²SCAN's structure, has (+4/+3) at 2.88 eV; (+3/+1) at 3.38 eV; (+1/0) not settled. Not all of that study's levels are settled.", "These further numbers aren't settled. By HSE06's own states, at +4, +3, +2 and +1, (+4/+3) lies 1.66 eV below the conduction-band bottom, and (+3/+1) lies 1.08 eV below the conduction-band bottom.", "The remaining notes are on the crystal's structure and ground state.", "The crystal's relaxation moved far from the starting structure.", "The crystal lies 26 meV per atom above another structure of this formula, a measured one (COD 1540280) in space group C2/c."]}, "run_times": {"this_property": ["Our DFT code, r²SCAN single point, 2 runs (11 atoms): 8 s (72 k-points) and 14 s (240 k-points) on 4 vCPUs (AMD EPYC).", "Our DFT code, r²SCAN single point with band energies (11 atoms, 72 k-points, bands at 123 k-points): 7 s on 16 vCPUs (AMD EPYC).", "Our DFT code, r²SCAN single point with band energies, 2 runs (11 atoms): 8 s (135 k-points, bands at 4 k-points) and 9 s (72 k-points, bands at 19 k-points) on 4 vCPUs (AMD EPYC).", "Our DFT code, HSE06 single point with band energies (11 atoms, 36 k-points, bands at 5 k-points): 49 s on 16 vCPUs (AMD EPYC).", "Our DFT code, r²SCAN DFPT Γ-point phonons, permittivity and Born charges with their ground state (11 atoms, 72 k-points, further k-points of its own for the field's response): 19 s on 16 vCPUs (AMD EPYC).", "pydefect, finite-size charge corrections, 43 runs: 2 to 3 s each on 4 vCPUs, summing to 97 s.", "Its runs, timed or not, include those on the perfect crystal, and the semilocal search for the defect's structures."]}}